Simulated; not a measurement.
{"series": "A free film of polar orthorhombic (Pmn2₁) HfO2 with (110) faces, 5 layers of cations thick, at its crystal's own lattice, with n × (H2O taken up) on each face of the cell", "what_changes": "the number n", "about": "These values are gathered from the members' own records, and the series may have further members that aren't given here. A pair of members is compared in the methods that have both. The methods disagree on it if two put it in opposite orders, each by more than any stated margin, and it's otherwise too close to tell if one is within that margin. Signs are counted likewise. A percentage is null where the mean size is within the margin. Agreement between methods doesn't show that they're right.", "quantities": [{"quantity": "the mean surface energy of its two faces, against free H2O at 0 K, in J/m²", "methods_and_checks": ["Single points, in VASP unless another code is named, on r²SCAN+rVV10 structures that the learned potential PET-MAD searched, at 0 K with static nuclei. One-shot HSE06 is HSE06's energy and levels on r²SCAN+rVV10's orbitals, without self-consistency. r²SCAN+rVV10's adsorption energies of water, with no vibrations, against 10 heats measured on oxides' powders: 39% off on average (our mark is 25%), and 10 are too large in size; the changes between them are 59% off (mark 50%), and 26 of 33 go the right way. This missed our marks. r²SCAN+rVV10's adsorption energies of water and ammonia, with no vibrations, against 6 from thermal desorption off single faces of TiO2 and MgO: 24% off on average (our mark is 25%), and 5 are too large in size; the changes between them are 40% off (mark 50%), and 6 of 6 go the right way. This met our marks. r²SCAN+rVV10's surface energies with water, against 7 measured on powders: 62% off on average (our mark is 25%), and 0 are too large in size; the changes between them are 92% off (mark 50%), and 13 of 17 go the right way. This missed our marks. A search with twice the effort, from another seed, found a lower form, by over 0.02 J/m², in 3 of 34 films with an ending or moved ions that keep their phase. The largest gain was 0.09 J/m², or 8% of their mean surface energy. The records give the forms so found, but a film with no such start may have missed as much."], "members": [{"member": "n = 2", "r²SCAN+rVV10": 0.541, "r²SCAN": 0.392, "PBEsol": 0.32, "LDA": 0.283, "one-shot HSE06": 0.373}, {"member": "n = 4", "r²SCAN+rVV10": -0.352, "r²SCAN": -0.386, "PBEsol": -0.452, "LDA": -0.786, "one-shot HSE06": -0.268}], "agreement": {"margin": 0.02, "all methods": {"on_each_member's_sign": {"agree": 2, "disagree": 0}, "on_each_pair's_order": {"agree": 1, "disagree": 0}}, "r²SCAN against r²SCAN+rVV10": {"on_each_member's_sign": {"agree": 2, "disagree": 0}, "on_each_pair's_order": {"agree": 1, "disagree": 0}, "mean_difference": -0.0915, "mean_absolute_difference_as_percent_of_the_mean_size": 20.5, "mean_absolute_difference_in_changes_between_members_as_percent_of_their_mean_size": 12.9}, "PBEsol against r²SCAN+rVV10": {"on_each_member's_sign": {"agree": 2, "disagree": 0}, "on_each_pair's_order": {"agree": 1, "disagree": 0}, "mean_difference": -0.161, "mean_absolute_difference_as_percent_of_the_mean_size": 35.9, "mean_absolute_difference_in_changes_between_members_as_percent_of_their_mean_size": 13.5}, "LDA against r²SCAN+rVV10": {"on_each_member's_sign": {"agree": 2, "disagree": 0}, "on_each_pair's_order": {"agree": 1, "disagree": 0}, "mean_difference": -0.346, "mean_absolute_difference_as_percent_of_the_mean_size": 77.5, "mean_absolute_difference_in_changes_between_members_as_percent_of_their_mean_size": 19.7}, "one-shot HSE06 against r²SCAN+rVV10": {"on_each_member's_sign": {"agree": 2, "disagree": 0}, "on_each_pair's_order": {"agree": 1, "disagree": 0}, "mean_difference": -0.042, "mean_absolute_difference_as_percent_of_the_mean_size": 28.2, "mean_absolute_difference_in_changes_between_members_as_percent_of_their_mean_size": 28.2}}}, {"quantity": "the film's energy over the compound's usual crystal, against free H2O at 0 K, in meV per cation", "methods_and_checks": ["Single points, in VASP unless another code is named, on r²SCAN+rVV10 structures that the learned potential PET-MAD searched, at 0 K with static nuclei. One-shot HSE06 is HSE06's energy and levels on r²SCAN+rVV10's orbitals, without self-consistency. r²SCAN+rVV10's adsorption energies of water, with no vibrations, against 10 heats measured on oxides' powders: 39% off on average (our mark is 25%), and 10 are too large in size; the changes between them are 59% off (mark 50%), and 26 of 33 go the right way. This missed our marks. r²SCAN+rVV10's adsorption energies of water and ammonia, with no vibrations, against 6 from thermal desorption off single faces of TiO2 and MgO: 24% off on average (our mark is 25%), and 5 are too large in size; the changes between them are 40% off (mark 50%), and 6 of 6 go the right way. This met our marks. r²SCAN+rVV10's surface energies with water, against 7 measured on powders: 62% off on average (our mark is 25%), and 0 are too large in size; the changes between them are 92% off (mark 50%), and 13 of 17 go the right way. This missed our marks. A search with twice the effort, from another seed, found a lower form, by over 0.02 J/m², in 3 of 34 films with an ending or moved ions that keep their phase. The largest gain was 0.09 J/m², or 8% of their mean surface energy. The records give the forms so found, but a film with no such start may have missed as much."], "members": [{"member": "n = 2", "r²SCAN+rVV10": 267.5, "r²SCAN": 239.2, "PBEsol": 208.1, "LDA": 183.4, "one-shot HSE06": 244.7}, {"member": "n = 4", "r²SCAN+rVV10": 7.4, "r²SCAN": 12.6, "PBEsol": -16.6, "LDA": -127.8, "one-shot HSE06": 58.1}], "agreement": {"margin": 3.0, "all methods": {"on_each_member's_sign": {"agree": 1, "disagree": 1}, "on_each_pair's_order": {"agree": 1, "disagree": 0}}, "r²SCAN against r²SCAN+rVV10": {"on_each_member's_sign": {"agree": 2, "disagree": 0}, "on_each_pair's_order": {"agree": 1, "disagree": 0}, "mean_difference": -11.6, "mean_absolute_difference_as_percent_of_the_mean_size": 12.2, "mean_absolute_difference_in_changes_between_members_as_percent_of_their_mean_size": 12.9}, "PBEsol against r²SCAN+rVV10": {"on_each_member's_sign": {"agree": 1, "disagree": 1}, "on_each_pair's_order": {"agree": 1, "disagree": 0}, "mean_difference": -41.7, "mean_absolute_difference_as_percent_of_the_mean_size": 30.3, "mean_absolute_difference_in_changes_between_members_as_percent_of_their_mean_size": 13.6}, "LDA against r²SCAN+rVV10": {"on_each_member's_sign": {"agree": 1, "disagree": 1}, "on_each_pair's_order": {"agree": 1, "disagree": 0}, "mean_difference": -110.0, "mean_absolute_difference_as_percent_of_the_mean_size": 79.8, "mean_absolute_difference_in_changes_between_members_as_percent_of_their_mean_size": 19.6}, "one-shot HSE06 against r²SCAN+rVV10": {"on_each_member's_sign": {"agree": 2, "disagree": 0}, "on_each_pair's_order": {"agree": 1, "disagree": 0}, "mean_difference": 13.9, "mean_absolute_difference_as_percent_of_the_mean_size": 26.7, "mean_absolute_difference_in_changes_between_members_as_percent_of_their_mean_size": 28.3}}}, {"quantity": "the film's gap, in eV", "methods_and_checks": ["Single points, in VASP unless another code is named, on r²SCAN+rVV10 structures that the learned potential PET-MAD searched, at 0 K with static nuclei. One-shot HSE06 is HSE06's energy and levels on r²SCAN+rVV10's orbitals, without self-consistency. The crystals' ionisation energies in HSE06, one-shot or self-consistent, against 9 from photoemission on oxides and GaN: 7% off on average (our mark is 10%), and 3 are too large in size; the changes between them are 71% off (mark 50%), and 24 of 27 go the right way. This missed our marks. A search with twice the effort, from another seed, found a lower form, by over 0.02 J/m², in 3 of 34 films with an ending or moved ions that keep their phase. The largest gain was 0.09 J/m², or 8% of their mean surface energy. The records give the forms so found, but a film with no such start may have missed as much. With hydrogen on the faces, the levels depend on which of several nearly tied arrangements is lowest. In 33 of our first 94 watered films with several forms, those within 0.1 eV of each other differed by over 0.5 eV in the vacuum's step, and by up to 1.9 eV, or 30% of an ionisation energy. One-shot gaps are wider than self-consistent ones by 10% in TiO2, 32% in CeO2, and within 5% of them in our other compounds that had both."], "members": [{"member": "n = 2", "r²SCAN+rVV10": 4.49, "one-shot HSE06": 5.73}, {"member": "n = 4", "r²SCAN+rVV10": 4.43, "one-shot HSE06": 5.67}], "agreement": {"margin": 0.05, "one-shot HSE06 against r²SCAN+rVV10": {"on_each_member's_sign": {"agree": 2, "disagree": 0}, "on_each_pair's_order": {"agree": 1, "disagree": 0}, "mean_difference": 1.24, "mean_absolute_difference_as_percent_of_the_mean_size": 27.8, "mean_absolute_difference_in_changes_between_members_as_percent_of_their_mean_size": 0.0}}}, {"quantity": "the crystal's ionisation energy through the film's faces, as their mean, in eV", "methods_and_checks": ["Single points, in VASP unless another code is named, on r²SCAN+rVV10 structures that the learned potential PET-MAD searched, at 0 K with static nuclei. One-shot HSE06 is HSE06's energy and levels on r²SCAN+rVV10's orbitals, without self-consistency. The crystals' ionisation energies in HSE06, one-shot or self-consistent, against 9 from photoemission on oxides and GaN: 7% off on average (our mark is 10%), and 3 are too large in size; the changes between them are 71% off (mark 50%), and 24 of 27 go the right way. This missed our marks. A search with twice the effort, from another seed, found a lower form, by over 0.02 J/m², in 3 of 34 films with an ending or moved ions that keep their phase. The largest gain was 0.09 J/m², or 8% of their mean surface energy. The records give the forms so found, but a film with no such start may have missed as much. With hydrogen on the faces, the levels depend on which of several nearly tied arrangements is lowest. In 33 of our first 94 watered films with several forms, those within 0.1 eV of each other differed by over 0.5 eV in the vacuum's step, and by up to 1.9 eV, or 30% of an ionisation energy. One-shot gaps are wider than self-consistent ones by 10% in TiO2, 32% in CeO2, and within 5% of them in our other compounds that had both."], "members": [{"member": "n = 2", "r²SCAN+rVV10": 6.83, "one-shot HSE06": 7.58}, {"member": "n = 4", "r²SCAN+rVV10": 5.84, "one-shot HSE06": 6.6}], "agreement": {"margin": 0.05, "one-shot HSE06 against r²SCAN+rVV10": {"on_each_member's_sign": {"agree": 2, "disagree": 0}, "on_each_pair's_order": {"agree": 1, "disagree": 0}, "mean_difference": 0.755, "mean_absolute_difference_as_percent_of_the_mean_size": 11.9, "mean_absolute_difference_in_changes_between_members_as_percent_of_their_mean_size": 1.0}}}, {"quantity": "the energy of the change from the bare film, against free H2O at 0 K, in eV for each (H2O taken up)", "methods_and_checks": ["Single points, in VASP unless another code is named, on r²SCAN+rVV10 structures that the learned potential PET-MAD searched, at 0 K with static nuclei. One-shot HSE06 is HSE06's energy and levels on r²SCAN+rVV10's orbitals, without self-consistency. r²SCAN+rVV10's adsorption energies of water, with no vibrations, against 10 heats measured on oxides' powders: 39% off on average (our mark is 25%), and 10 are too large in size; the changes between them are 59% off (mark 50%), and 26 of 33 go the right way. This missed our marks. r²SCAN+rVV10's adsorption energies of water and ammonia, with no vibrations, against 6 from thermal desorption off single faces of TiO2 and MgO: 24% off on average (our mark is 25%), and 5 are too large in size; the changes between them are 40% off (mark 50%), and 6 of 6 go the right way. This met our marks. r²SCAN+rVV10's surface energies with water, against 7 measured on powders: 62% off on average (our mark is 25%), and 0 are too large in size; the changes between them are 92% off (mark 50%), and 13 of 17 go the right way. This missed our marks. A search with twice the effort, from another seed, found a lower form, by over 0.02 J/m², in 3 of 34 films with an ending or moved ions that keep their phase. The largest gain was 0.09 J/m², or 8% of their mean surface energy. The records give the forms so found, but a film with no such start may have missed as much."], "members": [{"member": "n = 2", "r²SCAN+rVV10": -1.627, "r²SCAN": -1.486, "PBEsol": -1.48, "LDA": -1.887, "one-shot HSE06": -1.337}, {"member": "n = 4", "r²SCAN+rVV10": -1.464, "r²SCAN": -1.31, "PBEsol": -1.302, "LDA": -1.721, "one-shot HSE06": -1.135}], "agreement": {"margin": 0.03, "all methods": {"on_each_member's_sign": {"agree": 2, "disagree": 0}, "on_each_pair's_order": {"agree": 1, "disagree": 0}}, "r²SCAN against r²SCAN+rVV10": {"on_each_member's_sign": {"agree": 2, "disagree": 0}, "on_each_pair's_order": {"agree": 1, "disagree": 0}, "mean_difference": 0.147, "mean_absolute_difference_as_percent_of_the_mean_size": 9.5, "mean_absolute_difference_in_changes_between_members_as_percent_of_their_mean_size": 8.0}, "PBEsol against r²SCAN+rVV10": {"on_each_member's_sign": {"agree": 2, "disagree": 0}, "on_each_pair's_order": {"agree": 1, "disagree": 0}, "mean_difference": 0.154, "mean_absolute_difference_as_percent_of_the_mean_size": 10.0, "mean_absolute_difference_in_changes_between_members_as_percent_of_their_mean_size": 9.2}, "LDA against r²SCAN+rVV10": {"on_each_member's_sign": {"agree": 2, "disagree": 0}, "on_each_pair's_order": {"agree": 1, "disagree": 0}, "mean_difference": -0.259, "mean_absolute_difference_as_percent_of_the_mean_size": 16.7, "mean_absolute_difference_in_changes_between_members_as_percent_of_their_mean_size": 1.8}, "one-shot HSE06 against r²SCAN+rVV10": {"on_each_member's_sign": {"agree": 2, "disagree": 0}, "on_each_pair's_order": {"agree": 1, "disagree": 0}, "mean_difference": 0.309, "mean_absolute_difference_as_percent_of_the_mean_size": 20.0, "mean_absolute_difference_in_changes_between_members_as_percent_of_their_mean_size": 23.9}}}, {"quantity": "the mean surface stress, in N/m", "methods_and_checks": ["Single points, in VASP unless another code is named, on r²SCAN+rVV10 structures that the learned potential PET-MAD searched, at 0 K with static nuclei. One-shot HSE06 is HSE06's energy and levels on r²SCAN+rVV10's orbitals, without self-consistency. It hasn't been checked against measurements. A search with twice the effort, from another seed, found a lower form, by over 0.02 J/m², in 3 of 34 films with an ending or moved ions that keep their phase. The largest gain was 0.09 J/m², or 8% of their mean surface energy. The records give the forms so found, but a film with no such start may have missed as much."], "members": [{"member": "n = 2", "r²SCAN+rVV10": 1.85}, {"member": "n = 4", "r²SCAN+rVV10": -0.4}]}, {"quantity": "the polar shift in the film's middle, as a percentage of the crystal's", "methods_and_checks": ["Single points, in VASP unless another code is named, on r²SCAN+rVV10 structures that the learned potential PET-MAD searched, at 0 K with static nuclei. One-shot HSE06 is HSE06's energy and levels on r²SCAN+rVV10's orbitals, without self-consistency. It hasn't been checked against measurements. A search with twice the effort, from another seed, found a lower form, by over 0.02 J/m², in 3 of 34 films with an ending or moved ions that keep their phase. The largest gain was 0.09 J/m², or 8% of their mean surface energy. The records give the forms so found, but a film with no such start may have missed as much. With hydrogen on the faces, the levels depend on which of several nearly tied arrangements is lowest. In 33 of our first 94 watered films with several forms, those within 0.1 eV of each other differed by over 0.5 eV in the vacuum's step, and by up to 1.9 eV, or 30% of an ionisation energy."], "members": [{"member": "n = 2", "r²SCAN+rVV10": 96.0}, {"member": "n = 4", "r²SCAN+rVV10": 99.0}]}]}